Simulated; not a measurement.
{"formula": "La2Ni3RuAs4", "space_group": "P-4m2", "property": "magnetocrystalline anisotropy and orbital moments", "method": {"name": "r²SCAN with spin–orbit coupling, in the projected form, by second variation, summed by tetrahedra", "program": "dft", "known_error": "On 20 ferromagnetic metals in our tests, given their measured structures and orders, it had the measured easy direction for 16 and the anisotropy constant within a factor of two for 10, but another order can reverse its sign. r²SCAN has no unique form for spins that can tilt. On 60 random magnets with small cells, in the DFT code but with smearing, older PAW data and coarser k-meshes, the spin–orbit part in its multicollinear form, which we trust less, differed from the projected form's by a median of 21%, and had the other sign for 6. In the projected form, second variation came within 10% of self-consistent runs for 56 of the 58 of those that had both."}, "notes": ["The anisotropy is for 0 K, and includes the dipolar energy. We haven't tested the orbital moments against measurements.", "An element's sites are numbered as they come in the structure."], "caution": "The crystal's structure or ground state is in some doubt; see the notes after the results.", "structure": {"cell": {"a": 4.237, "c": 9.676}, "sites": [["La", "2g", 0, 0.5, 0.2547], ["Ni", "1a", 0, 0, 0], ["Ni", "2g", 0, 0.5, 0.6135], ["Ru", "1b", 0.5, 0.5, 0], ["As", "1c", 0.5, 0.5, 0.5], ["As", "1d", 0, 0, 0.5], ["As", "2g", 0, 0.5, 0.8642]], "relaxed_in": "r²SCAN", "starting_structure": "a calculated one from the Alexandria database"}, "values": {"anisotropy_constant_MJ_per_m3": -0.11, "anisotropy_energy_meV_per_magnetic_atom": -0.058, "easy_plane_at_right_angles_to": "c", "direction_is_clear_of_the_k_point_error": true, "orbital_moments_μB": {"spins along c": {"Ni1": 0.036, "Ni2": 0.002, "Ru": 0.01}, "spins along a": {"Ni1": 0.011, "Ni2": 0.003, "Ru": 0.004}}}, "ground_state": {"method": "r²SCAN", "program": "dft", "energy_above_hull_meV_per_atom": null, "magnetic_order": "ferromagnetic", "kind_of_order_is_decided_in_this_method": false}, "notes_on_the_results": {"notes": ["Spin–orbit coupling is added to the collinear state by second variation. In r²SCAN the spin moments within atomic spheres are Ni1 0.43, Ru 0.36 μB. The magnetic atoms are taken to be those of Ni1 and Ru.", "The spins lie in the plane at right angles to c. Along c they cost 0.058 meV per magnetic atom more, so K = −0.107 MJ/m³, to within about 0.026 from the k-points and how they are summed.", "In meV per magnetic atom, the energy along a less that along c is made of −0.063 from spin–orbit coupling in second variation with smearing, +0.006 from removing the smearing and −0.002 from the dipolar fields between the atoms (without a sample's shape). Half the change in each element's spin–orbit energy is La −0.014, Ni −0.052, Ru −0.029, As +0.041. That splits what two elements cause together equally between them, and would add up to the first part if second order were exact.", "Orbital moments are means over a site's atoms, projected on orthogonalised (Löwdin) atomic orbitals, in second variation, and positive where parallel to the atom's spin.", "The dipolar part is summed over the spin density of the run without spin–orbit coupling. It leaves out each atom's field on itself, taking an atom to be all the points that lie nearest to it.", "In its projected form, r²SCAN sees the spin density only along the direction that is being tested, so a tilt of the spins away from that direction has no exchange field.", "The finest k-mesh has 8,748 points. The directions' energies are summed on it by tetrahedra, which have no smearing but converge more slowly with the k-mesh. The density, the spin and orbital moments and the elements' shares have a Gaussian smearing of 0.1 eV. The PAW data and the cutoff, of 528 eV, are the defaults of the DFT code.", "The remaining notes are on the crystal's structure and ground state.", "The magnetic order is undecided, since the lowest states are too close to rank with confidence. DFT often gives a metal weak moments that the real one lacks, so this one's may not be real.", "The energy above the hull isn't given."]}, "run_times": {"this_property": ["r²SCAN single point (10 atoms, 324 k-points, spin-polarised): 41 s on 4 vCPUs (Intel Xeon).", "NumPy and SciPy, dipolar sum over the spin density: 6 s on 4 vCPUs (Intel Xeon).", "r²SCAN single point with force-theorem magnetic anisotropy, continued from the converged state, 2 runs (10 atoms, 324 k-points, spin-polarised): 7.5 min (2,592-point k-mesh for the non-self-consistent bands) and 16 min (8,748-point k-mesh for the non-self-consistent bands) on 4 vCPUs (Intel Xeon).", "Together these used 97 vCPU-minutes."]}}